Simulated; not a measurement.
{"formula": "YAgHgCd", "space_group": "F-43m", "property": "plasma frequency and Fermi velocity", "method": {"name": "r²SCAN", "program": "The DFT code and BoltzTraP2 26.3.1", "known_error": "In our tests on 28 metals, its plasma frequencies missed the measured ones by 13% in the median and were mostly too high, most of all in the magnets Fe and FeSn, at 1.7 and 2.6 times the measured."}, "notes": ["BoltzTraP2 interpolated the bands from 220 irreducible k-points. The sums over the Fermi surface are at 300 K, without spin–orbit coupling. The plasma frequency is Drude's, unscreened. All electrons are taken to have one mean free path λ, which isn't calculated. Correlations that make electrons heavier are left out."], "structure": {"cell": {"a": 7.027}, "sites": [["Y", "4a", 0, 0, 0], ["Ag", "4c", 0.25, 0.25, 0.25], ["Hg", "4d", 0.75, 0.75, 0.75], ["Cd", "4b", 0.5, 0.5, 0.5]], "relaxed_in": "r²SCAN", "starting_structure": "a calculated one from the Alexandria database"}, "values": {"plasma_frequency_eV": 5.23, "rms_fermi_velocity_1e5_m_per_s": 7.78, "resistivity_times_mean_free_path_1e-16_ohm_m2": 14.6}, "ground_state": {"method": "r²SCAN", "program": "dft", "energy_above_hull_meV_per_atom": 0, "magnetic_order": "none"}, "notes_on_the_results": {"notes": ["On their own k-mesh, these sums have 0.37 states per eV and atom at the Fermi level."]}, "run_times": {"this_property": ["r²SCAN single point with band energies, 5 runs (4 atoms, 8×8×8 k-mesh): from 8 s (bands at 45 k-points) to 50 s (bands at 320 k-points) on 4 vCPUs (Intel Xeon), summing to 1.8 min.", "BoltzTraP2, band interpolation and Boltzmann transport, 3 runs (4 atoms, 4 bands): from 10 s (45 irreducible k-points) to 10 s (220 irreducible k-points) on 4 vCPUs (AMD EPYC), summing to 30 s.", "Together these used 9.2 vCPU-minutes."]}}